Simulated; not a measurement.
{"formula": "La6MnTe2", "space_group": "P-62m", "property": "relaxed structure and formation energy", "method": {"name": "r²SCAN+rVV10", "program": "dft"}, "notes": ["A learned potential took the relaxation's first steps, and DFT finished it. No distortion of lower symmetry was looked for, except any that an order of spins or orbitals brings, so the crystal may be unstable against one.", "The values with spin–orbit coupling rest on a further run, with no atom moved and the spins started along c. All the others leave it out.", "The hull is built from a list of measured and predicted phases of these elements, in the same method. Most of those were relaxed by a learned potential and then loosely by DFT, which in a few left the potential's cell as it was.", "In our tests the cohesive energies of 22 transition metals missed by 0.4 eV per atom on average, and a compound carries its elements' errors in proportion.", "The states at the Fermi level are averaged over about 0.1 eV.", "A label such as La1 counts that element's sites, in the structure's order.", "Our list of phases has no other structure of this formula, so none was compared.", "r²SCAN+rVV10 can give a metal moments that are too large, or that the real one lacks, and can choose the wrong order."], "structure": {"cell": {"a": 8.753, "c": 4.321}, "sites": [["La", "3f", 0.4154, 0, 0], ["La", "3g", 0.753, 0, 0.5], ["Mn", "1a", 0, 0, 0], ["Te", "2d", "1/3", "2/3", 0.5]], "relaxed_in": "r²SCAN+rVV10", "before_relaxation": {"source": "a calculated one from the Alexandria database", "space_group": "P-62m", "cell": {"a": 8.792, "c": 4.186}, "sites": [["La", "3f", 0.4134, 0, 0], ["La", "3g", 0.7596, 0, 0.5], ["Mn", "1a", 0, 0, 0], ["Te", "2d", "1/3", "2/3", 0.5]]}}, "values": {"formation_energy_eV_per_atom": -0.785, "energy_above_hull_meV_per_atom": 41, "cohesive_energy_eV_per_atom": 4.55, "band_gap_eV": 0.0, "states_at_fermi_level_per_eV_per_atom": 0.91, "unenhanced_sommerfeld_coefficient_mJ_per_K2_per_mol_of_atoms": 2.15, "density_g_per_cm3": 6.62, "volume_Å3_per_atom": 31.85, "magnetic_order": "ferrimagnetic", "kind_of_order_is_decided_in_this_method": true, "net_moment_μB_per_formula_unit": 0.36, "formation_energy_with_spin_orbit_eV_per_atom": -0.783, "band_gap_with_spin_orbit_eV": 0.0, "states_at_fermi_level_with_spin_orbit_per_eV_per_atom": 0.91, "dimensions_of_bonding": 3, "is_polar": false, "nearest_neighbours_Å": {"La–Mn": 3.06, "La–Te": 3.36}, "neighbours": {"La1": "4 Te at 3.41 Å, 1 Mn at 3.64 Å and 6 La (2 at 3.66 and 4 at 3.83 Å)", "La2": "2 Mn at 3.06 Å, 2 Te at 3.36 Å and 8 La (2 at 3.66, 2 at 3.74 and 4 at 3.83 Å)", "Mn": "9 La (6 at 3.06 and 3 at 3.64 Å)", "Te": "9 La (3 at 3.36 and 6 at 3.41 Å)"}, "lowest_mixture_of_other_formulas": [{"formula": "La2Te", "space_group": "I4/mmm", "share_of_atoms": 0.667, "formation_energy_eV_per_atom": -1.236, "structure_is_from": "Alexandria"}, {"formula": "La", "share_of_atoms": 0.2}, {"formula": "LaMn5", "space_group": "Amm2", "share_of_atoms": 0.133, "formation_energy_eV_per_atom": -0.013, "structure_is_by_analogy": true}], "energy_above_that_mixture_meV_per_atom": 41}, "notes_on_the_results": {"notes": ["Through its 4 Te, La1 shares edges with 8 La, and corners with 16 La (La–Te–La 69 to 141°). Through its 2 Te, La2 shares edges with 2 La, and corners with 12 La (La–Te–La 69 to 141°). That count leaves out Mn.", "The formation energy is relative to double hcp La, antiferromagnetic δ-Mn (lower in r²SCAN+rVV10 than its usual form) and trigonal Te.", "The relaxed crystal is itself among the listed phases, one built by analogy with a form of Ho₆MnTe₂."], "on_the_method": {"known_error": "On compounds with a large volume per atom in our tests, it missed measured formation enthalpies by 0.06 eV per atom and volumes by 1.7% on average. Its competing phases and elements may have used any of our builds. Put on one zero, their energies agreed within 0.13 meV per atom in nine of ten, but about one magnetic run in fifty ended in another state."}}, "run_times": {"relaxation_and_ground_state": ["The learned potential PET-OMat, first guess at the structure, which DFT may not use (9 atoms): 9 s on 4 vCPUs (AMD EPYC).", "r²SCAN+rVV10 single point, 3 runs (9 atoms, spin-polarised): from 35 s (54 k-points) to 48 s (250 k-points, light settings) on 4 vCPUs (AMD EPYC), summing to 2.0 min.", "r²SCAN+rVV10 single point, 10 runs (spin-polarised): from 14 s (9 atoms, 324 k-points, light settings) to 2.7 min (36 atoms, 96 k-points) on 16 vCPUs (AMD EPYC), summing to 10 min.", "r²SCAN+rVV10 relaxation, 3 runs (spin-polarised): from 46 s (9 atoms, 225 k-points, 7 steps) to 3.5 min (36 atoms, 45 k-points, 6 steps) on 16 vCPUs (AMD EPYC), summing to 6.2 min.", "r²SCAN+rVV10 single point with band energies (9 atoms, 432 k-points, bands at 98 k-points, spin-polarised): 53 s on 16 vCPUs (AMD EPYC).", "r²SCAN+rVV10 single point with density of states (9 atoms, 112 k-points, 896-point k-mesh for the density of states, spin-polarised): 38 s on 16 vCPUs (AMD EPYC).", "r²SCAN+rVV10+SOC single point with density of states (9 atoms, 112 k-points, 896-point k-mesh for the density of states): 75 s on 16 vCPUs (AMD EPYC).", "Together these used 5.2 vCPU-hours."]}}